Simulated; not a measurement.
{"material": "amorphous Zn₅₉In₃₃Ga₈ oxide", "family": "amorphous oxide semiconductors", "design": {"base": "Zn", "second": "Ga", "second_percent": 8, "third": "In", "third_percent": 33, "fourth": null, "fourth_percent": 0}, "nominal_atomic_percent": {"Ga": 3.63, "In": 14.97, "O": 54.65, "Zn": 26.76}, "method": "One cell of this glass, which learned potentials quenched from the melt and DFT then relaxed. One cell's values scatter about the glass's. Springs kept the hot anions from pairing. So fast a quench leaves more disorder than a real glass has, and the composition may really crystallise or unmix. VASP then calculated the cells in r²SCAN+rVV10 at one k-point, without spin. A cell counts as relaxed if no force is over 0.15 eV/Å. A learned potential proposes how the ions follow a strain or a field, and directions in which it slides are pinned. That can leave one cell's modulus a fifth too high. The moduli are Voigt's averages, an upper bound. Neighbours are counted within 1.32 times the cation's usual distance to its three nearest anions, and their means are over the cations. The mean bond length averages each kind of bond's median. The formation energy is from the elements' crystals and molecules, whose runs had their own cutoff and k-meshes, with no correction. The electrons' responses are plain r²SCAN's. The spectrum is of independent electrons on a finer mesh, with the empty bands raised by HSE06's shift. Tauc's line is fitted where α is 30,000 to 200,000 per cm, and no gap is given where it ends well below the cells' lowest transitions. The index is at 633 nm, from ε∞ in a finite field, with that spectrum's dispersion.", "check_against_measurements": {"summary": "Against measurements on dense films and bulk glasses of oxides and oxynitrides, this method's mean error, and its root-mean-square error in a change, were: density 1% low and 5% (45 cases); Young's modulus 18% low and 21% (29 cases); index 1% high and 3% (34 cases); dielectric constant κ 3% low and 37% (76 cases); Tauc gap 13% low and 23% (31 cases, and 1 with no value). Over amorphous materials of all sorts, they were 1% high and 2% for 50 bond lengths, and 1% high and 13% for 53 coordination numbers. No formation energy or thermal conductivity was compared.", "properties": {"density": {"bar": "met", "least_change_taken_as_resolved": "12%"}, "Young's modulus": {"bar": "missed, with an error in a change of 21% (23% among films), against a bar of 11% and 64% for predicting no change", "least_change_taken_as_resolved": "26%"}, "refractive index": {"bar": "missed, with an error in a change of 4.1% among films, against a bar of 3.5% and 19% for predicting no change", "least_change_taken_as_resolved": "7%"}, "dielectric constant κ": {"bar": "missed, with an error in a change of 37% (45% among films), against a bar of 15% and 90% for predicting no change", "least_change_taken_as_resolved": "57%"}, "mean bond length": {"bar": "missed, with an error in a change of 2.7% among films, against a bar of 2% and 22% for predicting no change", "least_change_taken_as_resolved": "4%"}, "mean coordination number": {"bar": "missed, with an error in a change of 13% (15% among films), against a bar of 10% and 69% for predicting no change", "least_change_taken_as_resolved": "17%"}}}, "atoms_in_the_cell": {"Ga": 4, "In": 14, "O": 53, "Zn": 26}, "density_g_per_cm3": 6.099, "youngs_modulus_gpa": 99.676, "mean_coordination": 4.591, "mean_bond_length_angstrom": 2.034, "formation_energy_ev_per_atom": -1.68, "bulk_modulus_gpa": 101.157, "shear_modulus_gpa": 37.31, "failures": [], "structure_from_the_learned_potential": {"cubic_cell_side_angstrom": 10.669, "positions_angstrom": {"Ga": [[4.186, 8.744, 1.549], [3.775, 5.355, 7.229], [3.289, 2.049, 7.096], [8.478, 7.844, 5.193]], "In": [[9.532, 10.376, 0.525], [5.727, 1.446, 5.036], [4.601, 3.225, 1.746], [6.132, 2.965, 7.939], [2.116, 3.2, 9.624], [10.396, 3.667, 1.59], [7.132, 5.386, 10.433], [4.423, 0.606, 10.336], [8.817, 2.379, 5.78], [9.298, 7.349, 1.887], [1.089, 7.268, 6.979], [6.146, 4.973, 5.457], [1.481, 10.064, 8.718], [6.62, 7.164, 7.766]], "O": [[3.053, 6.923, 7.766], [9.233, 6.792, 3.913], [5.637, 9.609, 0.698], [6.852, 7.036, 5.69], [2.985, 4.759, 2.567], [5.339, 4.942, 0.848], [9.619, 8.139, 6.624], [4.448, 8.619, 5.743], [0.679, 7.853, 9.036], [4.863, 7.721, 2.983], [0.385, 5.492, 6.281], [8.46, 0.997, 9.812], [5.415, 10.576, 3.572], [4.545, 1.906, 8.659], [1.826, 7.467, 3.963], [7.379, 6.85, 1.298], [2.78, 3.878, 7.672], [5.724, 7.098, 9.666], [7.533, 1.954, 4.142], [0.749, 0.092, 10.516], [3.146, 7.579, 0.568], [6.657, 9.279, 8.058], [2.372, 5.179, 10.132], [8.315, 0.665, 1.874], [10.189, 9.184, 2.271], [3.249, 10.348, 1.464], [6.231, 4.6, 3.443], [7.511, 3.707, 9.24], [8.799, 8.556, 10.495], [3.916, 5.465, 5.338], [0.187, 5.959, 1.39], [3.163, 2.213, 0.472], [3.644, 9.703, 9.012], [5.08, 3.126, 6.107], [7.784, 9.37, 4.491], [8.127, 4.414, 6.049], [10.014, 3.031, 7.441], [5.598, 5.234, 7.593], [8.285, 3.92, 1.19], [2.012, 10.543, 4.044], [5.865, 1.787, 0.815], [0.138, 3.093, 10.273], [8.367, 6.296, 8.728], [9.97, 10.5, 8.108], [9.743, 3.75, 3.702], [2.087, 2.642, 5.464], [10.025, 0.761, 5.031], [1.486, 9.313, 6.693], [7.238, 1.424, 6.908], [4.147, 0.579, 6.278], [0.75, 2.022, 2.385], [1.85, 1.485, 8.233], [4.225, 2.33, 3.551]], "Zn": [[8.714, 0.197, 3.666], [5.904, 8.878, 4.458], [9.715, 5.224, 4.907], [1.007, 3.716, 6.674], [3.577, 5.697, 0.822], [3.835, 7.727, 9.366], [0.963, 1.619, 4.226], [3.246, 3.841, 4.382], [4.906, 9.804, 7.427], [3.644, 7.229, 4.595], [9.421, 8.057, 8.711], [2.942, 9.853, 5.575], [7.95, 0.056, 8.162], [7.843, 3.573, 3.074], [8.88, 4.588, 7.922], [1.073, 9.077, 3.27], [3.595, 0.554, 3.169], [10.326, 10.024, 6.293], [6.881, 8.402, 10.575], [1.731, 1.004, 1.172], [1.134, 6.578, 10.369], [7.672, 2.357, 0.193], [1.584, 6.033, 2.772], [10.167, 1.732, 8.966], [6.452, 0.282, 1.979], [5.946, 6.178, 2.433]]}}, "structure_relaxed_by_dft": {"cubic_cell_side_angstrom": 10.648, "positions_angstrom": {"Ga": [[4.171, 8.735, 1.528], [3.762, 5.344, 7.228], [3.296, 2.037, 7.09], [8.478, 7.81, 5.132]], "In": [[9.529, 10.364, 0.531], [5.716, 1.433, 5.027], [4.625, 3.235, 1.76], [6.152, 2.968, 7.913], [2.104, 3.217, 9.615], [10.377, 3.676, 1.591], [7.097, 5.395, 10.395], [4.427, 0.623, 10.321], [8.804, 2.376, 5.747], [9.264, 7.335, 1.838], [1.081, 7.259, 6.907], [6.115, 4.951, 5.431], [1.502, 10.009, 8.708], [6.631, 7.139, 7.721]], "O": [[3.036, 6.928, 7.715], [9.254, 6.749, 3.864], [5.634, 9.605, 0.687], [6.843, 7.008, 5.634], [2.909, 4.758, 2.585], [5.291, 4.953, 0.828], [9.624, 8.107, 6.557], [4.472, 8.587, 5.757], [0.7, 7.864, 8.997], [4.811, 7.709, 2.982], [0.292, 5.451, 6.381], [8.461, 1.0, 9.784], [5.402, 10.544, 3.569], [4.573, 1.892, 8.643], [1.749, 7.424, 4.135], [7.337, 6.846, 1.296], [2.773, 3.856, 7.661], [5.713, 7.085, 9.619], [7.511, 1.945, 4.121], [0.746, 0.123, 10.47], [3.105, 7.567, 0.567], [6.669, 9.244, 8.045], [2.368, 5.2, 10.069], [8.317, 0.692, 1.858], [10.176, 9.157, 2.274], [3.248, 10.352, 1.432], [6.182, 4.572, 3.413], [7.512, 3.719, 9.219], [8.795, 8.537, 10.499], [3.902, 5.438, 5.327], [0.201, 5.958, 1.397], [3.175, 2.247, 0.474], [3.65, 9.683, 9.011], [5.066, 3.108, 6.1], [7.782, 9.332, 4.413], [8.081, 4.387, 6.055], [9.982, 2.977, 7.427], [5.592, 5.226, 7.573], [8.275, 3.945, 1.186], [2.018, 10.501, 4.026], [5.87, 1.796, 0.826], [0.127, 3.115, 10.25], [8.371, 6.318, 8.705], [9.928, 10.362, 8.118], [9.725, 3.724, 3.717], [2.077, 2.623, 5.459], [10.009, 0.756, 5.023], [1.492, 9.313, 6.676], [7.226, 1.41, 6.869], [4.148, 0.563, 6.267], [0.714, 2.003, 2.368], [1.849, 1.466, 8.236], [4.216, 2.325, 3.546]], "Zn": [[8.727, 0.194, 3.639], [5.901, 8.843, 4.444], [9.677, 5.202, 4.923], [0.995, 3.684, 6.679], [3.501, 5.676, 0.862], [3.82, 7.689, 9.341], [0.972, 1.605, 4.208], [3.22, 3.825, 4.375], [4.905, 9.776, 7.431], [3.638, 7.211, 4.608], [9.42, 8.13, 8.669], [2.958, 9.817, 5.558], [7.934, 0.067, 8.139], [7.819, 3.561, 3.052], [8.921, 4.601, 7.912], [1.039, 9.03, 3.335], [3.588, 0.552, 3.153], [10.307, 10.004, 6.272], [6.867, 8.403, 10.515], [1.74, 1.024, 1.159], [1.143, 6.615, 10.358], [7.677, 2.365, 0.187], [1.511, 6.038, 2.862], [10.183, 1.695, 8.953], [6.458, 0.283, 1.989], [5.908, 6.172, 2.417]]}}, "run_times": ["melt and quench on the learned potential PET-MAD-S 1.6 (with VASP's single points, to correct its pressure), 6 runs (97 to 104 atoms): 2,634 to 4,088 s each on 16 vCPUs (AMD EPYC, Intel Xeon).", "r²SCAN+rVV10 relaxation in VASP, 6 runs (97 to 104 atoms): 1,002 to 4,744 s each on 16 vCPUs (AMD EPYC, Intel Xeon).", "r²SCAN response to a field in VASP, 4 runs (97 to 104 atoms): 3,172 to 4,057 s each on 16 vCPUs (AMD EPYC).", "r²SCAN+rVV10 force constants in VASP, 4 runs (97 to 104 atoms): 1,195 to 2,227 s each on 16 vCPUs (AMD EPYC, Intel Xeon).", "r²SCAN+rVV10 elastic constants in VASP, 6 runs (97 to 104 atoms): 2,640 to 6,123 s each on 16 vCPUs (AMD EPYC).", "HSE06 levels in VASP, 4 runs (97 to 104 atoms): 237 to 511 s each on 16 vCPUs (AMD EPYC, Intel Xeon).", "r²SCAN optical spectrum in VASP, 4 runs (97 to 104 atoms): 1,743 to 2,738 s each on 16 vCPUs (AMD EPYC, Intel Xeon)."]}